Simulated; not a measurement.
{"formula": "Ba2CuSbO6", "space_group": "I4/mmm", "property": "lattice thermal conductivity", "of": {"temperature_K": 300}, "method": {"name": "harmonic phonons by finite displacements in r²SCAN", "program": "Our DFT code for the forces and phonopy 4.13 for the interpolation, with our own scripts for the force constants and sums", "known_error": "In our tests of r²SCAN, 11 of 136 crystals with a measured structure had an imaginary mode, and in 7 crystals whose lowest mode was at 20i to 73i cm⁻¹, VASP's lay within 9 cm⁻¹ of it."}, "notes": ["The electrons are smeared by 0.15 eV, which weakens any anomaly that comes from the Fermi surface.", "In a metal an imaginary mode can depend on the functional: in our test on a compound without moments, one of about 70i cm⁻¹ in r²SCAN was a real 75 in PBEsol.", "The k-points can move a metal's low modes far: in our tests a denser mesh raised one by half in one metal, and made a large imaginary one real in another.", "The values leave out spin–orbit coupling."], "caution": "The crystal's structure or ground state is in some doubt; see the notes after the results.", "values": {"conductivity_W_per_m_K": null}, "structure": {"cell": {"a": 5.537, "c": 8.876}, "sites": [["Ba", "4d", 0, 0.5, 0.25], ["Cu", "2a", 0, 0, 0], ["Sb", "2b", 0, 0, 0.5], ["O", "4e", 0, 0, 0.2834], ["O", "8h", 0.2403, 0.2403, 0]], "relaxed_in": "r²SCAN", "starting_structure": "a calculated one from the Alexandria database"}, "ground_state": {"method": "r²SCAN", "program": "our DFT code", "energy_above_hull_meV_per_atom": 51, "magnetic_order": "none"}, "notes_on_the_results": {"notes": ["No conductivity was calculated, since the Boltzmann equation needs every phonon to be real.", "There are imaginary modes at 1 of the 4 wavevectors that were calculated. The lowest calculated mode is 35i cm⁻¹ at Γ. It has 100% of its kinetic energy on O, and moves the atoms mostly perpendicular to c. O moves furthest. So the crystal, as calculated, would distort at 0 K, unless zero-point motion prevents it. Heat can make such a structure stable, which harmonic phonons can't show.", "The remaining notes are on the crystal's structure and ground state.", "The crystal's relaxation began in space group C2/m with 10 atoms in the primitive cell, and ended within 0.03 Å of the higher symmetry of space group I4/mmm.", "The ground state's bands, in r²SCAN, touch or overlap only slightly, and that functional can close a real gap."]}, "run_times": {"this_property": ["Our DFT code, r²SCAN single point, 2 runs (10 atoms): 25 s (8×8×8 k-mesh) and 38 s (1,152 k-points) on 4 vCPUs (Intel Xeon).", "Our DFT code, r²SCAN single point, 43 runs: from 20 s (20 atoms, 256 k-points) to 2.2 min (20 atoms, 576 k-points) on 16 vCPUs, summing to 39 min.", "phonopy, phonon spectrum and thermal properties from given force constants (10 atoms): 2 s on 4 vCPUs (Intel Xeon).", "phonopy, phonon density of states from given force constants (10 atoms): 1 s on 4 vCPUs (Intel Xeon).", "Together these used 11 vCPU-hours."]}}